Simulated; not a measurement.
{"formula": "Zn2SnO4", "space_group": "Cmmm", "property": "vacancy", "of": {"defect": "Zn vacancy", "charge": 0}, "method": {"name": "r²SCAN supercell, relaxed in a fixed cell", "program": "dft", "known_error": "In 25 pure metals the vacancy's energy was 0.3 eV from the measured one on average and up to 1.1 eV off, and five vacancies other than O's in compounds with a gap were 0.2 to 1.1 eV too low; no alloy or metallic compound was checked, and of magnetic compounds only two oxides, whose O vacancies were 0.3 and 0.9 eV too high."}, "notes": ["It is in a supercell of 84 atoms that repeats every 10.6 Å.", "In the compound the chemical potential of Zn is at most its element's, and wherever it is lower, the vacancy costs less by as much.", "Only the neutral defect was calculated, though in a crystal with a gap a charged one may cost less.", "The values leave out spin–orbit coupling.", "The remaining notes are on the crystal's structure and ground state.", "The gap of an oxide of Zn, Cd, In or tetravalent Sn in r²SCAN is often half the real one."], "caution": "Some of these results are doubtful; see the notes after them.", "structure": {"cell": {"a": 5.701, "b": 8.912, "c": 3.222}, "sites": [["Zn", "4i", 0, 0.163, 0], ["Sn", "2c", 0.5, 0, 0.5], ["O", "4g", 0.2533, 0, 0], ["O", "4j", 0, 0.2759, 0.5]], "relaxed_in": "r²SCAN", "starting_structure": "a guess, made by putting other elements into another crystal's structure, and relaxing or resizing it with learned potentials"}, "values": {"formation_energy_with_its_atom_put_in_its_element_eV": 5.0, "the_same_with_no_atom_moved_eV": 6.44, "element_as": "hcp Zn (space group P6_3/mmc)", "change_of_net_moment_muB": 0.1}, "ground_state": {"method": "r²SCAN", "program": "dft", "energy_above_hull_meV_per_atom": 51, "magnetic_order": "none"}, "notes_on_the_results": {"notes": ["Another defect let the crystal relax to a form that is 15 meV per atom lower, so the crystal is unstable at 0 K, and these numbers are for the undistorted form.", "Relaxing moves the nearest atoms: 4 O by between 0.16 Å inwards and 0.07 Å outwards. The distances that shorten by 0.4 Å or more, to under 3.6 Å, are 4 O–Zn from 3.32 to 2.10 Å, 4 Sn–Zn from 3.58 to 3.16 Å, 2 O–Zn from 3.32 to 2.34 Å, 1 Zn–Zn from 5.70 to 3.12 Å, 4 Zn–Zn from 4.57 to 3.54 Å and 1 O–O from 3.22 to 2.81 Å. Further out, 2 Zn move by 1.5 Å.", "The crystal's gap in r²SCAN is 1.33 eV, and the vacancy leaves 2.0 empty states about 0.1 eV above the valence band.", "Many real oxides, nitrides and halides trap a hole on one or two anions beside a cation's vacancy, and a functional without exact exchange tends to spread it. So such a vacancy's empty levels may lie much deeper in the gap, and nothing here shows that it is a shallow acceptor.", "A learned potential (PET-OMat) gave DFT its first guess, and found no other low minimum by pushing the atoms around this vacancy. From the undistorted crystal, DFT reached the same energy. Three further starting structures for DFT had a new bond between two of the vacancy's anions. Those gave no clearly lower form. Also relaxed: the same site from a starting structure with bonded anions, 0.65 eV higher (its largest move is O's 0.18 Å); the same site from a starting structure with bonded anions, 1.63 eV higher (its largest move is Zn's 1.83 Å and its shortest new contact is O–O at 1.50 Å); the same site from a starting structure with bonded anions, 2.30 eV higher (its largest move is O's 0.87 Å, its shortest new contact is O–O at 1.52 Å and its highest filled level lies about 0.4 eV above the valence band).", "The remaining notes are on the crystal's structure and ground state.", "Another structure of this formula, one from the Materials Project in space group Imma, lies 32 meV per atom below the crystal."]}, "run_times": {"this_property": ["The learned potential PET-OMat, relaxations of a supercell with a vacancy (83 atoms, 1 defect position): 2.2 min on 16 vCPUs (AMD EPYC).", "r²SCAN relaxation in a fixed cell, 9 runs (9 k-points): from 22 s (84 atoms, 5 steps) to 99 s (83 atoms, spin-polarised, 10 steps) on 16 vCPUs (AMD EPYC), summing to 7.6 min.", "r²SCAN single point, 15 runs (83 atoms, spin-polarised): from 26 s to 61 s (both of those: 9 k-points) on 16 vCPUs (AMD EPYC), summing to 10 min.", "r²SCAN single point, 2 runs (7 atoms): 6 s (108 k-points) and 7 s (192 k-points) on 4 vCPUs (AMD EPYC).", "Together these used 5.3 vCPU-hours.", "Its runs, timed or not, include those on the perfect crystal, but not any shared ones behind its element's energy."]}}